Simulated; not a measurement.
{"conductor": "NiAl (CsCl type)", "boundary": "Σ3 (111)[1-10] symmetric tilt boundary", "disorientation_deg": 60.0, "guest": "P in place of Al", "series": ["The resistance that guests add to the Σ3 (111)[1-10] symmetric tilt boundary of NiAl (CsCl type)", "The resistance that P adds to conductors' grain boundaries"], "method": "Landauer transmission at zero bias between two semi-infinite perfect crystals, from plane-wave PAW DFT in our DFT code, in r²SCAN, PBEsol and LAK (the meta-GGA of Lebeda, Aschebrock and Kümmel), all on one structure. The junction's potential comes from a slab of 61 atoms, with about 15 Å or more of each crystal, k-points that span 38 Å or more, a Gaussian smearing of 0.1 eV and no search for lower electronic states. Each crystal's potential comes from a bulk run of its own. The plane waves fade out smoothly around 480 eV in r²SCAN, 360 eV in PBEsol and 570 eV in LAK. The conductance per area, G, is averaged over the electrons' energies at 300 K, with the atoms at rest, and is summed over 969 inequivalent k-points in r²SCAN, which the program refined. With G₁ and G₂ the perfect crystals' ballistic conductances, the specific resistance is 1/G − (1/G₁ + 1/G₂)/2, a formula that takes the arriving electrons' directions to be randomised. 1 fΩ m² is 10⁻¹⁵ Ω m². Those sizes and methods are of the cell with 7.04 guests per nm². The clean boundary has the same cutoffs, in its own repeat.", "structure_found_by": "The clean boundary is flat, ordered and at 0 K. 665 trials on interatomic potentials, ranked by the learned potential PET-MAD, proposed its forms, at the crystal's own composition. r²SCAN relaxed the best in a periodic bicrystal, whose boundaries are about 14 Å apart, and this is the lowest that ended soundly, or the simplest that ties with it. It was then set between two perfect crystals at r²SCAN's lattice, which were held at the offset of that bicrystal's grains, and r²SCAN relaxed the 21 Å between them again, in a slab with about 7 Å or more of each. At 1.76 guests per nm², a learned potential proposed the guest's sites, r²SCAN relaxed 3 of them, and the lowest sound one was taken. Each denser cell starts from that site in a smaller repeat, with no new search, so it needn't be the lowest form at its coverage, and whether it would form wasn't calculated. Every cell was relaxed as a bicrystal with guests at one of its two boundaries, whose grains could part and slide, and then between perfect crystals as the clean one was. The guests are an ordered array, and not a random one. The dilute guest had no moment over 0.1 μB, so no cell has spin.", "tests": "On 15 ordered grain boundaries in 11 conductors, 25 Å of each crystal in the slab changed the resistance by at most 0.5%. Relaxing a region about 10 Å thicker around each of those boundaries changed its resistance by at most 2%. As a second code, SIESTA with TBtrans repeated 200 of our smaller ordered boundaries in PBEsol, on the same structures and by the same formula. Of those, 95 had a guest, and 183 were drawn at random. It gave no result on 2 more. Our DFT code's whole resistance differed from SIESTA's by a median 1.3%, and by at most 20%. In seven null tests, in which the guest was the host's own atom in a shaken supercell, the resistance came within 1.5% of the clean boundary's, and our margin for a real change is twice that. Without the refined run, what the guests add in the main method moved by a median 0.2% of the clean boundary's resistance, and by at most 3%, in 51 cells of 19 cases. A null test at copper's coherent twin was then 3.6% off, so without that run the margin is 7% at a boundary that reflects under a tenth.", "lab_check": "We found no usable measurement of what a known amount of an impurity adds to a boundary's resistance. On elemental metals' clean boundaries this method missed its lab check, as in earlier studies, since real polycrystals resisted up to several times as much.", "the_dilute_site": {"about": "In r²SCAN, PBEsol and RPBE, on r²SCAN's structures, scaled to each method's lattice, at a fixed length and at 0 K. A negative energy favours the boundary over the guest's lowest such site in the bulk. In 20 tests, twice the area moved such an energy by about 0.04 eV on average (3 to 6% of the mean size), and by 0.2 eV at most. The lab check above isn't of these energies.", "sort": "in place of Al", "distance_from_the_boundary's_plane_A": 1.95, "segregation_energy_eV": {"r²SCAN": -0.61, "PBEsol": -0.52, "RPBE": -0.54}}, "by_coverage": [{"guests_per_nm2": 1.76, "guests'_spacing_along_their_rows_and_between_those_A": [8.1, 7.0], "doubts": ["Some of these results are doubtful; see the notes after them."], "results": {"r²SCAN": {"specific_resistance_fOhm_m2": 0.791, "conductance_per_fOhm_m2": 0.5826, "perfect_crystal's_ballistic_conductance_per_fOhm_m2": 1.08, "percent_of_channels_reflected": 46.1, "program's_estimate_of_the_k_sum's_error_in_the_conductance_percent": 0.8}, "PBEsol": {"specific_resistance_fOhm_m2": 0.769, "conductance_per_fOhm_m2": 0.5913, "perfect_crystal's_ballistic_conductance_per_fOhm_m2": 1.08, "percent_of_channels_reflected": 45.5, "program's_estimate_of_the_k_sum's_error_in_the_conductance_percent": 0.7}, "LAK": {"specific_resistance_fOhm_m2": 0.809, "conductance_per_fOhm_m2": 0.576, "perfect_crystal's_ballistic_conductance_per_fOhm_m2": 1.08, "percent_of_channels_reflected": 46.6, "program's_estimate_of_the_k_sum's_error_in_the_conductance_percent": 0.7}}, "clean_boundary's_specific_resistance_fOhm_m2": {"r²SCAN": 0.7, "PBEsol": 0.679, "LAK": 0.718}, "added_resistance_fOhm_m2": {"r²SCAN": 0.092, "PBEsol": 0.089, "LAK": 0.092}, "added_as_percent_of_the_clean": {"r²SCAN": 13, "PBEsol": 13, "LAK": 13}, "agreement": "All 3 methods with a value have it raise the resistance, by 13%.", "in_r²SCAN": {"guest's_neighbours_within_1.25_times_its_shortest_bonds_A": {"Ni": [2.25, 2.28, 2.28, 2.28, 2.38, 2.38, 2.38]}, "widening_over_the_clean_boundary_A": 0.0, "grains'_slide_from_the_start_A": 0.0, "largest_change_in_a_distance_under_3.5_A_from_the_start_A": 0.0, "guest's_Bader_charge_e": -0.51}, "notes_on_the_results": {"doubts": ["In r²SCAN and PBEsol and LAK this cell or the clean one lacks the second, refined self-consistent run, so their difference is less sure."]}}, {"guests_per_nm2": 3.52, "guests'_spacing_along_their_rows_and_between_those_A": [4.0, 7.0], "doubts": ["Some of these results are doubtful; see the notes after them."], "results": {"r²SCAN": {"specific_resistance_fOhm_m2": 0.923, "conductance_per_fOhm_m2": 0.5411, "perfect_crystal's_ballistic_conductance_per_fOhm_m2": 1.08, "percent_of_channels_reflected": 49.9, "program's_estimate_of_the_k_sum's_error_in_the_conductance_percent": 0.7}, "PBEsol": {"specific_resistance_fOhm_m2": 0.903, "conductance_per_fOhm_m2": 0.5479, "perfect_crystal's_ballistic_conductance_per_fOhm_m2": 1.08, "percent_of_channels_reflected": 49.5, "program's_estimate_of_the_k_sum's_error_in_the_conductance_percent": 0.7}, "LAK": {"specific_resistance_fOhm_m2": 0.933, "conductance_per_fOhm_m2": 0.538, "perfect_crystal's_ballistic_conductance_per_fOhm_m2": 1.08, "percent_of_channels_reflected": 50.2, "program's_estimate_of_the_k_sum's_error_in_the_conductance_percent": 0.7}}, "clean_boundary's_specific_resistance_fOhm_m2": {"r²SCAN": 0.7, "PBEsol": 0.679, "LAK": 0.718}, "added_resistance_fOhm_m2": {"r²SCAN": 0.224, "PBEsol": 0.223, "LAK": 0.215}, "added_as_percent_of_the_clean": {"r²SCAN": 32, "PBEsol": 33, "LAK": 30}, "agreement": "All 3 methods with a value have it raise the resistance, by 30% to 33%.", "in_r²SCAN": {"guest's_neighbours_within_1.25_times_its_shortest_bonds_A": {"Ni": [2.26, 2.27, 2.32, 2.4, 2.4, 2.4, 2.4]}, "widening_over_the_clean_boundary_A": 0.03, "grains'_slide_from_the_start_A": 0.01, "largest_change_in_a_distance_under_3.5_A_from_the_start_A": 0.09, "guest's_Bader_charge_e": -0.55}, "notes_on_the_results": {"doubts": ["In r²SCAN and PBEsol and LAK this cell or the clean one lacks the second, refined self-consistent run, so their difference is less sure."]}}, {"guests_per_nm2": 7.04, "guests'_spacing_along_their_rows_and_between_those_A": [4.0, 3.5], "doubts": ["Some of these results are doubtful; see the notes after them."], "results": {"r²SCAN": {"specific_resistance_fOhm_m2": 1.5, "conductance_per_fOhm_m2": 0.4118, "perfect_crystal's_ballistic_conductance_per_fOhm_m2": 1.08, "percent_of_channels_reflected": 61.9, "program's_estimate_of_the_k_sum's_error_in_the_conductance_percent": 0.7}, "PBEsol": {"specific_resistance_fOhm_m2": 1.4, "conductance_per_fOhm_m2": 0.4301, "perfect_crystal's_ballistic_conductance_per_fOhm_m2": 1.09, "percent_of_channels_reflected": 60.4, "program's_estimate_of_the_k_sum's_error_in_the_conductance_percent": 0.7}, "LAK": {"specific_resistance_fOhm_m2": 1.52, "conductance_per_fOhm_m2": 0.4092, "perfect_crystal's_ballistic_conductance_per_fOhm_m2": 1.08, "percent_of_channels_reflected": 62.1, "program's_estimate_of_the_k_sum's_error_in_the_conductance_percent": 0.8}}, "clean_boundary's_specific_resistance_fOhm_m2": {"r²SCAN": 0.7, "PBEsol": 0.679, "LAK": 0.718}, "added_resistance_fOhm_m2": {"r²SCAN": 0.803, "PBEsol": 0.724, "LAK": 0.799}, "added_as_percent_of_the_clean": {"r²SCAN": 115, "PBEsol": 107, "LAK": 111}, "agreement": "All 3 methods with a value have it raise the resistance, by 107% to 115%.", "in_r²SCAN": {"guest's_neighbours_within_1.25_times_its_shortest_bonds_A": {"Ni": [2.3, 2.38, 2.38, 2.38, 2.47, 2.48, 2.48], "Al": [2.81, 2.81, 2.82]}, "widening_over_the_clean_boundary_A": 0.09, "grains'_slide_from_the_start_A": 0.01, "largest_change_in_a_distance_under_3.5_A_from_the_start_A": 0.17, "guest's_Bader_charge_e": -0.64}, "notes_on_the_results": {"doubts": ["In r²SCAN and PBEsol and LAK this cell or the clean one lacks the second, refined self-consistent run, so their difference is less sure."]}}], "the_boundary": {"about": "In r²SCAN, for the clean boundary in the periodic bicrystal. A bond joins unlike atoms within 3.1 Å. An atom is disturbed if its neighbours lie, as a root mean square, over a tenth of the shortest bond from their places in either grain.", "lattice_constants_A": [2.864, 2.864, 2.864], "energy_J_m2": 0.834, "excess_volume_A3_per_A2": 0.34, "repeat's_area_A2": 14.2, "the_boundary's_plane_is": "a mirror", "disturbed_atoms_per_nm2": 35.2, "net_bonds_missing_per_nm2": 14.1, "shortest_distances_A": {"bicrystal": {"Al–Al": 2.83, "Al–Ni": 2.34, "Ni–Ni": 2.36}, "bulk": {"Al–Al": 2.86, "Al–Ni": 2.48, "Ni–Ni": 2.86}}}, "structure_at_7.04_guests_per_nm2": {"guest's_place_among_the_atoms_between_counted_from_0": 10, "repeat_in_the_plane_A": [[4.05, 0.0, 0.0], [2.025, 3.5074, 0.0]], "lower_crystal": {"fills_the_heights_below_A": 3.056, "vectors_A": [[-2.025, 3.5074, 0.0], [-4.05, 0.0, 0.0], [-2.025, 1.1691, 1.6534]], "atoms_A": [["Ni", 3.041, 1.758, 4.296], ["Al", 3.041, 1.758, 6.776]]}, "atoms_between_A": [["Al", 5.066, 2.928, 3.471], ["Ni", 3.042, 1.759, 4.289], ["Al", 1.017, 0.59, 5.126], ["Ni", 5.068, 2.929, 5.954], ["Al", 3.043, 1.76, 6.768], ["Ni", 1.019, 0.591, 7.607], ["Al", 5.068, 2.929, 8.433], ["Ni", 3.042, 1.759, 9.283], ["Al", 1.019, 0.592, 10.022], ["Ni", 5.075, 2.936, 11.151], ["P", 3.049, 1.766, 11.582], ["Ni", 1.03, 0.603, 12.392], ["Al", 5.075, 2.937, 13.706], ["Ni", 1.024, 0.598, 14.828], ["Al", 3.049, 1.767, 15.42], ["Ni", 5.074, 2.936, 16.259], ["Al", 1.024, 0.598, 17.184], ["Ni", 3.049, 1.767, 17.937], ["Al", 5.074, 2.936, 18.787], ["Ni", 1.024, 0.598, 19.636], ["Al", 3.049, 1.767, 20.433], ["Ni", 5.073, 2.936, 21.278], ["Al", 1.023, 0.598, 22.097], ["Ni", 3.048, 1.767, 22.917], ["Al", 5.073, 2.936, 23.751]], "upper_crystal": {"fills_the_heights_above_A": 24.158, "vectors_A": [[2.025, -3.5074, 0.0], [4.05, 0.0, 0.0], [2.025, -1.1691, 1.6534]], "atoms_A": [["Ni", 3.048, 1.767, 17.958], ["Al", 3.048, 1.767, 20.438]]}}, "run_times": ["r²SCAN relaxation between two leads, in our DFT code, 2 runs (41 atoms): 14 to 44 s each on 16 vCPUs (AMD EPYC).", "r²SCAN relaxation of a bicrystal and its third vector, in our DFT code (128 atoms): 15 s on one H100.", "r²SCAN relaxation of a bicrystal and its third vector, in our DFT code (128 atoms): 12 s on 32 vCPUs (AMD EPYC).", "r²SCAN relaxation between two leads, in our DFT code, 2 runs (82 to 164 atoms): 62 to 159 s each on 32 vCPUs (AMD EPYC).", "r²SCAN transmission in our DFT code, 2 runs (122 to 244 atoms): 1,072 to 6,563 s each on 32 vCPUs (Intel Xeon).", "PBEsol transmission in our DFT code, 2 runs (122 to 244 atoms): 1,203 to 5,022 s each on 32 vCPUs (AMD EPYC 9755, Intel Xeon).", "LAK transmission in our DFT code, 2 runs (122 to 244 atoms): 1,007 to 3,662 s each on 32 vCPUs (AMD EPYC).", "r²SCAN transmission in our DFT code, 2 runs (61 atoms): 159 to 425 s each on 16 vCPUs (AMD EPYC, Intel Xeon 6975P-C).", "PBEsol transmission in our DFT code, 2 runs (61 atoms): 201 to 316 s each on 16 vCPUs (AMD EPYC, Intel Xeon).", "LAK transmission in our DFT code, 2 runs (61 atoms): 148 to 845 s each on 16 vCPUs (AMD EPYC).", "r²SCAN relaxation of a bicrystal and its third vector, in our DFT code, 4 runs (32 to 64 atoms): 16 to 73 s each on 16 vCPUs (AMD EPYC, Intel Xeon, Intel Xeon 6975P-C)."]}